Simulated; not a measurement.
{"formula": "Ni3Bi2S2", "space_group": "C2/m", "property": "surface energy and work function", "of": {"face": "(1 1 1)", "terminations": ["Ni, with S at 1.22 Å beneath it as cut", "S, with Ni at 0.09 Å beneath it as cut"]}, "method": {"name": "r²SCAN on a slab", "program": "dft", "known_error": "In our r²SCAN tests, work functions were 0.2 eV too low on average and up to 0.7 (37 faces of 16 crystals), and five elements' mean surface energies within 21% of measurement; compounds' are untested."}, "notes": ["The slab has no spin, so any moment that Ni would take up at the face is left out.", "The surface stress is rough: in our test on one face of a metal, it went from 0.8 to 1.9 N/m with the mesh and the thickness.", "The cut breaks 8.9 Ni–Bi (2.73 to 2.81 Å), 2.2 Ni–Ni (2.78 Å) and 2.2 Ni–S (2.17 Å) bonds per nm², besides 17.7 Bi–S (3.38 to 3.59 Å) contacts, for the two new faces together.", "The slab's two sides differ, so its energy and stress are their means, and any pair of numbers is in the order of the terminations.", "The slab is bare and stoichiometric. A learned potential (PET-OMat) chose its cut and starting positions, from which r²SCAN relaxed it, with its middle held. A reconstruction may have been missed, and no other thickness was tried.", "The values leave out spin–orbit coupling.", "The remaining notes are on the crystal's structure and ground state.", "A measured crystal that otherwise matches it is reported with a distortion to a lower symmetry, which the calculated one lacks."], "values": {"mean_surface_energy_J_per_m2": 0.61, "work_function_eV": [4.42, 4.48], "mean_tensile_surface_stress_averaged_over_directions_N_per_m": 0.9, "outer_atoms_move_out_from_slab_middle_A": [{"Ni": -0.39}, {"S": 0.04}]}, "structure": {"cell": {"a": 11.111, "b": 8.07, "c": 8.059, "beta": 45.48}, "sites": [["Ni", "4e", 0.25, 0.25, 0], ["Ni", "4g", 0, 0.2309, 0], ["Ni", "4i", 0.2286, 0, 0.2883], ["Bi", "4i", 0.0032, 0, 0.2438], ["Bi", "4i", 0.4922, 0, 0.7819], ["S", "8j", 0.2274, 0.2691, 0.2893]], "relaxed_in": "r²SCAN", "starting_structure": "a measured one from the Crystallography Open Database", "slab": {"atoms": 28, "thickness_A": 11.4, "surface_cell": {"a": 6.87, "b": 7.02, "gamma": 110.4}}}, "ground_state": {"method": "r²SCAN", "program": "dft", "energy_above_hull_meV_per_atom": 0, "magnetic_order": "none"}, "notes_on_the_results": {"notes": ["Another cut of this face gives 0.58 J/m².", "The remaining notes are on the crystal's structure and ground state.", "The crystal's relaxation began in space group C2/m with 28 atoms in the primitive cell, and ended within 0.03 Å of a smaller cell in that group.", "Spin–orbit coupling takes the ground state's density of states at the Fermi level from 0.29 to 0.39 per eV per atom."]}, "run_times": {"this_property": ["The learned potential PET-OMat, first guess at the structure, which DFT may not use (14 atoms): 12 s on 4 vCPUs (Intel Xeon).", "The learned potential PET-OMat, screening and relaxations of candidate slabs, 3 runs (at most 112 atoms): from 2.2 min (1 face) to 5.0 min (14 faces) on 16 vCPUs, summing to 9.5 min.", "r²SCAN relaxation in a fixed cell (28 atoms, 36 k-points, cell with vacuum, 6 steps): 3.0 min on 4 vCPUs (Intel Xeon 6975P-C).", "r²SCAN relaxation in a fixed cell, 3 runs (cell with vacuum, 7 steps): from 62 s (28 atoms, 36 k-points) to 3.0 min (56 atoms, 18 k-points) on 16 vCPUs, summing to 6.1 min.", "r²SCAN single point, 2 runs: 1.9 min (14 atoms, 768 k-points) and 2.3 min (28 atoms, 64 k-points, cell with vacuum) on 4 vCPUs (Intel Xeon).", "r²SCAN single point, 6 runs: from 71 s (14 atoms, 768 k-points) to 3.7 min (28 atoms, 480 k-points) on 16 vCPUs (Intel Xeon), summing to 14 min.", "Together these used 8.4 vCPU-hours.", "These runs were for 4 cuts of its faces together."]}}